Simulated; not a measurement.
{"series": "A molecule breaks one of a surface atom's bonds (the etchant: H₂O; the surface: Si(100)-(2×1), with one NH₂ and one H on each dimer, and every NH₂ on the same side of the row; the site: 1; the bond: to *SiH (a dimer bond); the atom's end groups: (NH₂); the atom's bonds to the solid: 3)", "what_changes": "the proton's relay", "about": "These values are gathered from the members' own records, and the series may have further members that aren't given here. A pair of members is compared in the methods that have both. The methods disagree on it if two put it in opposite orders, each by more than any stated margin, and it's otherwise too close to tell if one is within that margin. Signs are counted likewise. A percentage is null where the mean size is within the margin. Agreement between methods doesn't show that they're right.", "quantities": [{"quantity": "the adsorption energy, in eV", "methods_and_checks": ["Plane-wave PAW DFT on slabs in VASP 6.6.1, with no zero-point terms. A learned potential proposed the structures, r²SCAN+rVV10 converged them, and any other method is a single point on those. Where 17 saddles from the same search were set against experiments, mostly for small molecules on silicon and metals, r²SCAN+rVV10's energy from the gas was off by 0.38 eV on average (70% of their mean size), and too low in 16. Against seven measured activation energies of eliminations from silanes, halodisilanes and germanes in the gas, r²SCAN+rVV10 with zero-point terms was off by 0.18 eV on average (8%), and missed our mark on the changes between like reactions (0.28 eV off, or about 100% of their mean size). On those molecules ωB97M-V (7%) and CCSD(T) (5%) met our marks. The highest step of one atom's removal didn't predict the measured activation energies of eight whole etches of Si and SiO₂, and missed our mark. Three of those, all by halogens or their atoms, had a stage for which no path to a stable product was found, and the other five were off by 0.8 eV on average (about 80%). These checks, and any counts of repeated searches, are from calculations in our DFT code, another code. The quickest 26 of 28 steps that were searched afresh in both codes had the same sort of outcome, though in one a search found only a part of the path. Their r²SCAN+rVV10 barriers and other energies differed by a mean 0.018 eV (under 2%), and by at most 0.05 eV but for two reaction energies (0.13 and 0.28 eV), whose searches probably found different products. The other 2 weren't compared. RPBE has no dispersion term, so can put a state that dispersion binds, as it does a large adsorbed molecule, far too high. The methods' agreement is therefore also counted without it."], "members": [{"member": "H₂O", "r²SCAN+rVV10": -1.16, "HSE06-D3(BJ)": -1.09, "rev-vdW-DF2": -1.1, "RPBE": -0.36}, {"member": "none", "r²SCAN+rVV10": -0.55, "HSE06-D3(BJ)": -0.52, "rev-vdW-DF2": -0.52, "RPBE": -0.22}], "agreement": {"margin": 0.03, "all methods but RPBE": {"on_each_member's_sign": {"agree": 2, "disagree": 0}, "on_each_pair's_order": {"agree": 1, "disagree": 0}}, "all methods": {"on_each_member's_sign": {"agree": 2, "disagree": 0}, "on_each_pair's_order": {"agree": 1, "disagree": 0}}, "HSE06-D3(BJ) against r²SCAN+rVV10": {"on_each_member's_sign": {"agree": 2, "disagree": 0}, "on_each_pair's_order": {"agree": 1, "disagree": 0}, "mean_difference": 0.05, "mean_absolute_difference_as_percent_of_the_mean_size": 5.8, "mean_absolute_difference_in_changes_between_members_as_percent_of_their_mean_size": 6.6}, "rev-vdW-DF2 against r²SCAN+rVV10": {"on_each_member's_sign": {"agree": 2, "disagree": 0}, "on_each_pair's_order": {"agree": 1, "disagree": 0}, "mean_difference": 0.045, "mean_absolute_difference_as_percent_of_the_mean_size": 5.3, "mean_absolute_difference_in_changes_between_members_as_percent_of_their_mean_size": 4.9}, "RPBE against r²SCAN+rVV10": {"on_each_member's_sign": {"agree": 2, "disagree": 0}, "on_each_pair's_order": {"agree": 1, "disagree": 0}, "mean_difference": 0.565, "mean_absolute_difference_as_percent_of_the_mean_size": 66.1, "mean_absolute_difference_in_changes_between_members_as_percent_of_their_mean_size": 77.0}}}, {"quantity": "the reaction energy, in eV", "methods_and_checks": ["Plane-wave PAW DFT on slabs in VASP 6.6.1, with no zero-point terms. A learned potential proposed the structures, r²SCAN+rVV10 converged them, and any other method is a single point on those. Where 17 saddles from the same search were set against experiments, mostly for small molecules on silicon and metals, r²SCAN+rVV10's energy from the gas was off by 0.38 eV on average (70% of their mean size), and too low in 16. Against seven measured activation energies of eliminations from silanes, halodisilanes and germanes in the gas, r²SCAN+rVV10 with zero-point terms was off by 0.18 eV on average (8%), and missed our mark on the changes between like reactions (0.28 eV off, or about 100% of their mean size). On those molecules ωB97M-V (7%) and CCSD(T) (5%) met our marks. The highest step of one atom's removal didn't predict the measured activation energies of eight whole etches of Si and SiO₂, and missed our mark. Three of those, all by halogens or their atoms, had a stage for which no path to a stable product was found, and the other five were off by 0.8 eV on average (about 80%). These checks, and any counts of repeated searches, are from calculations in our DFT code, another code. The quickest 26 of 28 steps that were searched afresh in both codes had the same sort of outcome, though in one a search found only a part of the path. Their r²SCAN+rVV10 barriers and other energies differed by a mean 0.018 eV (under 2%), and by at most 0.05 eV but for two reaction energies (0.13 and 0.28 eV), whose searches probably found different products. The other 2 weren't compared. RPBE has no dispersion term, so can put a state that dispersion binds, as it does a large adsorbed molecule, far too high. The methods' agreement is therefore also counted without it. A relay comes back unchanged, so it can't change this energy. Any differences here only show which forms of the surface and the product each case's search found."], "members": [{"member": "H₂O", "r²SCAN+rVV10": -1.05, "HSE06-D3(BJ)": -0.9, "rev-vdW-DF2": -0.9, "RPBE": -0.25}, {"member": "none", "r²SCAN+rVV10": -1.05, "HSE06-D3(BJ)": -0.9, "rev-vdW-DF2": -0.9, "RPBE": -0.25}], "agreement": {"margin": 0.03, "all methods but RPBE": {"on_each_member's_sign": {"agree": 2, "disagree": 0}, "on_each_pair's_order": {"agree": 0, "disagree": 0, "too_close_to_tell": 1}}, "all methods": {"on_each_member's_sign": {"agree": 2, "disagree": 0}, "on_each_pair's_order": {"agree": 0, "disagree": 0, "too_close_to_tell": 1}}, "HSE06-D3(BJ) against r²SCAN+rVV10": {"on_each_member's_sign": {"agree": 2, "disagree": 0}, "on_each_pair's_order": {"agree": 0, "disagree": 0, "too_close_to_tell": 1}, "mean_difference": 0.15, "mean_absolute_difference_as_percent_of_the_mean_size": 14.3, "mean_absolute_difference_in_changes_between_members_as_percent_of_their_mean_size": null}, "rev-vdW-DF2 against r²SCAN+rVV10": {"on_each_member's_sign": {"agree": 2, "disagree": 0}, "on_each_pair's_order": {"agree": 0, "disagree": 0, "too_close_to_tell": 1}, "mean_difference": 0.15, "mean_absolute_difference_as_percent_of_the_mean_size": 14.3, "mean_absolute_difference_in_changes_between_members_as_percent_of_their_mean_size": null}, "RPBE against r²SCAN+rVV10": {"on_each_member's_sign": {"agree": 2, "disagree": 0}, "on_each_pair's_order": {"agree": 0, "disagree": 0, "too_close_to_tell": 1}, "mean_difference": 0.8, "mean_absolute_difference_as_percent_of_the_mean_size": 76.2, "mean_absolute_difference_in_changes_between_members_as_percent_of_their_mean_size": null}}}]}